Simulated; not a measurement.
{"film": "amorphous InGaZnO₄ of low density (5.53 g/cm³)", "defect": "one added O", "series": "Added O atoms in amorphous InGaZnO₄ of low density (5.53 g/cm³), from site to site", "method": "Plane-wave PAW DFT in our DFT code, at the one k-point (¼, ¼, ¼) and at the film's own fixed lattice. r²SCAN found the structures, with the middle of a smooth cutoff at 330 eV in the searches and then at 540 eV. HSE06, DD-PBE0 and HISS are single points at those structures, at 510 eV. DD-PBE0 has 1/ε∞ = 0.292 of exact exchange, by the film's calculated ε∞, and HISS is a double range-separated hybrid. An even number of electrons was relaxed without spin, and then tested for a lower magnetic state in r²SCAN, but in the hybrids only at a peroxide's saddles with a narrow gap. \"HSE06, relaxed\" is no single point, but has each structure converged again in HSE06. At each charge DFT relaxed starting structures about the site. Where a first round of those gave a form of the wanted sort, with an even number of electrons, a learned potential proposed more. The lowest form of that sort was taken, which needn't be the lowest in the cell. Where hops were searched, it then settled, step by step, into any lower minimum that it reaches with its charge kept, either over less than 0.2 eV or, if that minimum is no hop away, by a way no higher than its lowest hop. The film wasn't annealed about it. At −2 the added O is an oxide ion like the rest, and is taken to be the one that is left over when all O are matched to the perfect film's sites by the least movement. At 0 two O are bonded, as a peroxide. The first starts lay within about 3.5 Å of the chosen O, and were followed wherever they relaxed to. The charge −1, which has one hole within 4.2 Å of the added O, was searched from their forms. A single hole counts as trapped if two atoms have at least 0.45 of its spin in r²SCAN, by Hirshfeld's moments. r²SCAN tends to spread a hole, and to distort the film too little about it. It may find none where a hybrid would, and the hybrids' single points may bind one too weakly. That, or a missed form, would make the correlation energy U too low. So a hole was also relaxed in HSE06 directly, with the metals pushed back from one O near the defect, and the spin set there. It began from r²SCAN's lowest minimum, or from the form with no hole, and r²SCAN's starts may include its result. In \"HSE06, relaxed\", levels and comparisons between sites take the lower of the two forms, unless that hole went over 4.2 Å away. Where it's over 0.1 eV the lower, those comparisons leave out the other methods' values that involve this charge, as a film's means always do. They leave out those values in every method where HSE06's hole didn't stay at the defect, and r²SCAN's lies over 0.2 eV above one that spread or went elsewhere. A formation energy has the Fermi level at the same method's conduction edge, counts O from ½O₂ at rest, and has Kumagai and Oba's correction for a charge's images. A level (q/q′) is the Fermi level at which those charges' lowest forms tie. Unless they say otherwise, levels are counted from the same method's conduction edge in the perfect cell, with its atoms at rest, so a positive one is in the band. The valence edge is that cell's highest filled level, and a level under it means that the holes would rather be in the band. Two charges' forms may lie at different places, and what is calculated from both then includes the energy of that move. The edges are from a 2×2×2 mesh through Γ. Electrons that spread over more than a quarter of the atoms are the band's, and give no value. Atoms' charges and spins, lengths and harmonic wavenumbers are r²SCAN's, the last with all but the defect's own atoms held. A free energy adds the ideal gases, those atoms' modes and an O₂'s spin states, less the chosen O's three modes for each O of the film that those atoms include or replace, and no other change in the film's vibrations or edges. To see whether the glass itself had relaxed, each of r²SCAN's forms was undone and relaxed, which can miss a gain. A form one hop away wasn't, and may include one. It's the end of a hop that was recorded, and others may end lower. In, Ga and Zn count as bonded to O, F or N within 2.65, 2.35 and 2.5 Å, and to Cl within 0.35 more. Two anions are bonded within 2.1 Å, or 2.3 with Cl. A metal's count of O leaves out an added O₂. Its bond to O is broken or made if it passes that length by 0.15 Å on both sides. Coordinates are in Å from the middle of the defect's anions, or from the O that has most of a lone hole, as are a form's distances to the chosen site and to other forms. The film's change leaves out any atom that is added or taken out, with its bonds.", "film's_making": "The film is modelled by 8 cubic, periodic and stoichiometric cells of 168 atoms, with no surface and no hydrogen of their own. A learned potential cooled each from a melt, at 10 K/ps from 1,900 to 700 K, in a swollen box that it then released, which left it less dense, with wider voids. r²SCAN relaxed the cells to zero pressure, though a cube keeps a shear stress of about 1 GPa, and aged them: it put a vacancy (neutral, and +2) or a proton at each O, or a hydride beside each metal atom, relaxed, undid that and relaxed again, and kept any form that was over 0.04 eV lower with no O–O or metal–metal bond. A wider search can still find lower ones. A sputtered or ALD film isn't made so, and its structure may differ.", "known_errors": "At 30 sites of ten such defects in three compositions, r²SCAN's search was repeated with up to twice the starts and other random shakes. Of their 55 forms, 51 kept their energy within 0.05 eV. The other four differed by 0.3 to 0.5 eV (20 to 35% of r²SCAN's mean gap), two each way, so a search can miss a lower form. In cells four times as large, relaxed again in r²SCAN at the lower cutoff and with no new search, 55 formation energies moved by 0.13 eV, and 39 levels by 0.12 (root mean squares; both about 9% of that gap). Those of charged added O, of two holes and of two trapped electrons moved by up to 0.5. At the same structures, 16 r²SCAN levels differed in VASP by 0.04 eV, and 47 formation energies by 0.08 (root mean squares; 3 and 6% of that gap). From each method's conduction edge, 27 two-electron levels of added O, and of N, F or Cl in an O's place, lay on average 0.60 eV higher in r²SCAN than in the RPA with G₀W₀'s edge, and 0.42 higher in HSE06 (20 and 14% of G₀W₀'s gap). DD-PBE0's and HISS's differed from the RPA's by 2 and 4% of it (root mean squares).", "lab_check": "No energy or level of this defect in an amorphous film was compared with a measurement, so those and their trends with composition are unchecked. We found no sound measured energy of a peroxide of In, Ga or Zn. In crystals, the enthalpies of making Li₂O₂, SrO₂ and BaO₂ from their metals' oxides and O₂ were compared with measured ones, at 298 K and with r²SCAN's harmonic modes. HSE06's were too high by 0.29 eV for each added O (a root mean square; 49% of their size), which misses our bar of 0.2 eV, DD-PBE0's by 49%, HISS's by 41% and r²SCAN's by 27%. HSE06's changes between metals were off by 17% of the measured changes, within our bar of 50%. HSE06's gap of amorphous InGaZnO₄ is 21% under measured ones, and DD-PBE0's and HISS's are 8 to 9% over.", "cell": {"atoms": "In24 Ga24 Zn24 O96", "side_Å": 13.19, "film's_density_g/cm³": 5.53}, "site": "cell 8, site 127, an O that was chosen at random, apart from its cell's others", "cell's_gap_eV": {"r²SCAN": 1.25, "HSE06": 2.37, "DD-PBE0": 3.49, "HISS": 3.29, "HSE06, relaxed": 2.42}, "calculated_static_permittivity_in_the_correction": 11.0, "charges": [{"charge": "0", "starting_structures": "42", "it_is": "a peroxide ion", "bonds": ["O–O at 1.529 Å"], "its_anions": [{"atom": "O", "its_metals_(and_how_many_O_each_has)": "In at 2.29 Å (6 O), In at 2.29 Å (6 O)", "Bader_charge_e": -0.66}, {"atom": "O", "its_metals_(and_how_many_O_each_has)": "In at 2.12 Å (4 O), In at 2.22 Å (6 O), In at 2.31 Å (6 O)", "Bader_charge_e": -0.78}], "from_the_chosen_site_Å": 2.84, "film's_change": {"furthest_move": "O by 0.43 Å"}, "atoms_within_3.5_Å_xyz": "O 0.60 0.46 -0.10; O -0.60 -0.46 0.10; In 0.12 0.13 2.11; In -2.02 0.51 -1.14; O 1.29 -1.58 1.42; In 2.49 -0.83 -0.25; In -0.21 -2.73 0.19; O 1.28 -2.14 -1.43; O -2.07 2.32 -0.27; O -0.54 2.08 2.40; In -0.28 -1.64 -2.89; O 0.48 1.85 -2.78; O -1.57 0.02 -3.06; O 0.92 3.32 0.01; O -1.46 -2.78 -1.51", "its_own_atoms'_wavenumbers_cm⁻¹": [812, 549, 382, 300, 255, 148], "formation_energy_eV": {"r²SCAN": 1.03, "HSE06": 1.26, "DD-PBE0": 1.26, "HISS": 1.24, "HSE06, relaxed": 1.25}, "to_add_for_a_free_energy_eV": {"against": "0.2 bar of O₂"}}, {"charge": "−1", "starting_structures": "15, of which 12 spread the hole over many atoms", "its_anions": [{"atom": "O", "its_metals_(and_how_many_O_each_has)": "In at 2.13 Å (5 O), In at 2.31 Å (6 O), In at 2.35 Å (6 O)", "Bader_charge_e": -0.85, "spin": 0.73}], "atoms_with_at_least_0.1_of_the_hole's_spin": [{"atom": "O", "its_metals_(and_how_many_O_each_has)": "In at 2.13 Å (5 O), In at 2.31 Å (6 O), In at 2.35 Å (6 O)", "Bader_charge_e": -0.85, "spin": 0.73, "is_the_defect's_own_atom": true}], "from_the_chosen_site_Å": 3.11, "film's_change": {"furthest_move": "Zn by 1.93 Å", "move_over_0.5_Å": "2 Zn, 7 O and 3 In", "bonds_broken": "5 In–O and 3 Zn–O", "bonds_made": "2 In–O, 1 Ga–O and 2 Zn–O"}, "atoms_within_3.5_Å_xyz": "O 0.00 0.00 0.00; In 1.84 -1.03 -0.23; In -2.18 -0.42 -0.64; In -0.42 -0.29 2.29; O 0.77 -1.98 1.44; O -2.01 -1.27 1.37; O 0.45 2.89 0.06; O -2.45 1.60 -0.25; O 0.19 1.49 -2.66; O 1.13 -2.60 -1.40; Zn -1.32 2.74 0.88; O -1.04 1.69 2.65; O 2.72 0.00 -1.90; O 1.41 0.56 2.95; O -1.89 -0.48 -2.71; In -0.91 -3.16 0.71; O -1.82 -2.68 -1.09", "formation_energy_eV": {"r²SCAN": -0.01, "HSE06": 0.2, "DD-PBE0": -0.21, "HISS": -0.08}, "of_which_the_images'_correction_in_r²SCAN_eV": 0.1, "the_hole_as_it_relaxed_in_HSE06_directly,_with_that_method's_lengths_and_spins": {"its_anions": [{"atom": "O", "its_metals_(and_how_many_O_each_has)": "In at 2.20 Å (6 O), In at 2.28 Å (6 O)", "spin": 0.85}], "atoms_with_at_least_0.1_of_the_hole's_spin": [{"atom": "O", "its_metals_(and_how_many_O_each_has)": "In at 2.20 Å (6 O), In at 2.28 Å (6 O)", "spin": 0.85, "is_the_defect's_own_atom": true}], "from_the_chosen_site_Å": 3.07, "from_the_other_charges'_forms_Å": {"0": 1.0, "−2": 0.5}, "film's_change": {"furthest_move": "Zn by 0.74 Å", "move_over_0.5_Å": "1 Zn and 1 O", "bonds_made": "1 Zn–O"}, "formation_energy_eV": {"HSE06, relaxed": 0.18}}}, {"charge": "−2", "starting_structures": "39", "it_is": "an oxide ion", "its_anions": [{"atom": "O", "its_metals_(and_how_many_O_each_has)": "In at 2.04 Å (5 O), In at 2.16 Å (6 O), In at 2.20 Å (6 O)", "Bader_charge_e": -1.28}], "from_the_chosen_site_Å": 3.21, "film's_change": {"furthest_move": "Zn by 1.94 Å", "move_over_0.5_Å": "2 Zn, 6 O and 3 In", "bonds_broken": "5 In–O and 3 Zn–O", "bonds_made": "2 In–O, 1 Ga–O and 2 Zn–O"}, "atoms_within_3.5_Å_xyz": "O 0.00 0.00 0.00; In 1.75 -1.02 -0.28; In -2.01 -0.45 -0.65; In -0.35 -0.38 2.13; O 0.85 -2.13 1.43; O -2.01 -1.41 1.36; O 0.50 2.87 -0.02; O -2.43 1.57 -0.33; Zn -1.25 2.62 0.81; O -0.97 1.60 2.57; O 0.24 1.48 -2.82; O 1.17 -2.64 -1.47; O -1.84 -0.54 -2.75; O 2.74 -0.07 -1.98; In -0.85 -3.22 0.69; O 1.46 0.38 3.06; O -1.74 -2.77 -1.14", "its_own_atoms'_wavenumbers_cm⁻¹": [580, 391, 317], "formation_energy_eV": {"r²SCAN": -1.16, "HSE06": -1.31, "DD-PBE0": -2.17, "HISS": -1.97, "HSE06, relaxed": -1.38}, "of_which_the_images'_correction_in_r²SCAN_eV": 0.42, "to_add_for_a_free_energy_eV": {"against": "0.2 bar of O₂"}}], "between_the_charges'_forms_in_r²SCAN_Å": {"0 and −1": 0.6, "0 and −2": 0.7, "−1 and −2": 0.1}, "levels_from_the_conduction_edge_eV": {"(0/−2)": {"r²SCAN": -1.09, "HSE06": -1.29, "DD-PBE0": -1.72, "HISS": -1.6, "HSE06, relaxed": -1.32}, "(0/−1)": {"r²SCAN": -1.03, "HSE06": -1.07, "DD-PBE0": -1.47, "HISS": -1.32, "HSE06, relaxed": -1.07}, "(−1/−2)": {"r²SCAN": -1.15, "HSE06": -1.51, "DD-PBE0": -1.96, "HISS": -1.89, "HSE06, relaxed": -1.57}}, "those_levels_over_the_valence_edge_eV": {"(0/−2)": {"r²SCAN": 0.15, "HSE06": 1.08, "DD-PBE0": 1.77, "HISS": 1.69, "HSE06, relaxed": 1.1}, "(0/−1)": {"r²SCAN": 0.21, "HSE06": 1.3, "DD-PBE0": 2.02, "HISS": 1.98, "HSE06, relaxed": 1.35}, "(−1/−2)": {"r²SCAN": 0.09, "HSE06": 0.86, "DD-PBE0": 1.52, "HISS": 1.4, "HSE06, relaxed": 0.85}}, "correlation_energy_U,_the_second_electron's_level_less_the_first's_eV": {"r²SCAN": -0.12, "HSE06": -0.44, "DD-PBE0": -0.5, "HISS": -0.57, "HSE06, relaxed": -0.5}, "stablest_of_these_charges_at_the_conduction_edge,_before_any_hop": {"r²SCAN": "−2", "HSE06": "−2", "DD-PBE0": "−2", "HISS": "−2", "HSE06, relaxed": "−2"}, "those_methods_agree_on_it": true, "notes": ["At charge −2, this is the form into which it settled while its hops were searched, 0.14 eV under the first search's lowest in r²SCAN.", "At charge −1, relaxing in HSE06 led to another structure, with a move of 0.6 Å, so that has no value.", "At charge −1, the film doesn't go back once the defect is undone, but in r²SCAN stays 0.21 eV over where it began.", "At charge −2, the film doesn't go back once the defect is undone, but in r²SCAN stays 0.21 eV over where it began."], "note_on_the_runs": "A run of rough relaxations has up to four, with the time of all and the steps of the longest.", "run_times": ["rough r²SCAN relaxations of a search, in our DFT code, 48 runs (168 to 169 atoms): 103 to 2,021 s each on 4 vCPUs (AMD EPYC, AMD EPYC 9755, Intel Xeon).", "relaxations with a learned potential, and not DFT, 2 runs (169 atoms): 7 to 8 s each on one shared H100.", "r²SCAN relaxation and single point, in our DFT code, 8 runs (168 to 169 atoms): 220 to 654 s each on 8 vCPUs (AMD EPYC, AMD EPYC 9755, Intel Xeon).", "single points in HSE06, DD-PBE0, HISS, with the search for lower states, in our DFT code, 5 runs (169 atoms): 44 to 128 s each on one H100.", "HSE06 relaxation and single point, in our DFT code, 7 runs (169 atoms): 23 to 61 s each on one H100.", "r²SCAN force constants by finite differences, in our DFT code, 4 runs (168 to 169 atoms): 270 to 1,677 s each on 8 vCPUs (AMD EPYC, AMD EPYC 9755, Intel Xeon).", "the molecule O₂ in each method, in our DFT code (2 atoms): 229 s on 8 vCPUs (AMD EPYC).", "rough r²SCAN relaxations of a search, in our DFT code (168 atoms): 42 s on 8 vCPUs (AMD EPYC).", "single points in HSE06, DD-PBE0, HISS, with the search for lower states, in our DFT code (168 atoms): 68 s on one H200.", "HSE06 relaxation and single point, in our DFT code (168 atoms): 33 s on one H200.", "single points in r²SCAN, HSE06, DD-PBE0, HISS, with the search for lower states, in our DFT code (168 atoms): 132 s on one H200.", "single points in HSE06, with the search for lower states, in our DFT code (168 atoms): 52 s on one H200."]}